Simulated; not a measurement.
{"formula": "BaVO2(SeO3)F", "space_group": "Pbca", "property": "surface energy and band edges", "of": {"face": "(0 1 1)", "termination": "O, with O2F at 1.02 Å and VO at 1.54 Å beneath it as cut"}, "method": {"name": "r²SCAN on a slab", "program": "dft"}, "notes": ["The cut isn't flat, but goes round some atoms.", "The cut breaks 10.1 Ba–O (2.76 to 3.10 Å) and 1.4 V–F (2.02 Å) bonds per nm², for the two new faces together.", "The slab is bare and stoichiometric. A learned potential (PET-OMat) chose its cut and starting positions, from which r²SCAN relaxed it, with its middle held.", "The remaining notes are on the crystal's structure and ground state.", "In our tests on thirteen oxides of pentavalent V, the gap in r²SCAN was from 13% narrower than the measured one to 30% wider, and more often wider."], "caution": "Some of these results are doubtful; see the notes after them.", "values": {"surface_energy_J_per_m2": null, "ionisation_energy_eV": null, "electron_affinity_eV": null}, "structure": {"cell": {"a": 8.394, "b": 13.133, "c": 10.134}, "sites": [["Ba", "8c", 0.1344, 0.187, 0.2324], ["V", "8c", 0.074, 0.5961, 0.9482], ["Se", "8c", 0.1748, 0.5805, 0.544], ["O", "8c", 0.0385, 0.0152, 0.3764], ["O", "8c", 0.129, 0.6026, 0.3878], ["O", "8c", 0.1451, 0.1467, 0.559], ["O", "8c", 0.1484, 0.6694, 0.8339], ["O", "8c", 0.2365, 0.046, 0.042], ["F", "8c", 0.0938, 0.7028, 0.0914]], "relaxed_in": "r²SCAN", "starting_structure": "a measured one from the Crystallography Open Database", "slab": {"atoms": 144, "thickness_A": 16.0, "surface_cell": {"a": 8.39, "b": 16.59, "gamma": 90.0}}}, "ground_state": {"method": "r²SCAN", "program": "dft", "energy_above_hull_meV_per_atom": 0, "magnetic_order": "none"}, "notes_on_the_results": {"notes": ["More than 3.5 Å below the face, neighbouring atoms move 0.6 Å against each other as the slab relaxes, so it may no longer be a piece of this crystal. So its figures are unreliable, and none is given as a value."], "on_the_method": {"known_error": "None applies, since it gives no value."}}, "run_times": {"this_property": ["The learned potential PET-OMat, first guess at the structure, which DFT may not use (72 atoms): 10 s on 4 vCPUs (Intel Xeon).", "The learned potential PET-OMat, screening and relaxations of candidate slabs, 6 runs: from 7 s (at most 128 atoms) to 17 min (at most 200 atoms, 8 faces) on 16 vCPUs (AMD EPYC), summing to 30 min.", "r²SCAN relaxation in a fixed cell, 7 runs (cell with vacuum): from 51 s (72 atoms, 4 k-points, 8 steps) to 5.7 min (216 atoms, 4 k-points, 7 steps) on 16 vCPUs (Intel Xeon), summing to 23 min.", "r²SCAN single point, 13 runs: from 21 s (72 atoms, 18 k-points) to 4.2 min (216 atoms, 4 k-points, cell with vacuum) on 16 vCPUs (Intel Xeon), summing to 19 min.", "r²SCAN single point with band energies, 4 runs: from 22 s (72 atoms, 8 k-points, bands at 1 k-point) to 12 min (216 atoms, 4 k-points, bands at 12 k-points, cell with vacuum) on 16 vCPUs (Intel Xeon), summing to 25 min.", "HSE06 single point with band energies (72 atoms, 4 k-points, bands at 2 k-points): 86 s on 32 vCPUs (Intel Xeon).", "HSE06 single point, 3 runs (cell with vacuum): from 3.8 min (72 atoms, 4 k-points) to 6.0 min (144 atoms, 2 k-points) on 16 vCPUs (Intel Xeon), summing to 15 min.", "Together these used 31 vCPU-hours.", "These runs were for 4 cuts of its faces together."]}}